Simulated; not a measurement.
{"formula": "CsCdAsO4", "space_group": "P2_1/m", "property": "band gap", "method": {"name": "HSE06, without phonons or spin–orbit coupling, but for the values that name the coupling", "program": "dft", "known_error": "In our tests on crystals other than halides to which it gave 4 to 6 eV, HSE06 missed 14 measured band gaps by 0.4 eV on average, nearly always too narrow, and 28 edges of absorption by as much, either way."}, "notes": ["HSE06's band edges were sought on its k-mesh, at points where the ground state's bands lie at or near their edges, and where its own levels pointed to a narrower gap. So a place that symmetry doesn't fix is usually taken from those bands, and is only rough.", "Coordinates of k are in the reciprocal axes of the conventional cell."], "caution": "The crystal's structure or ground state is in some doubt; see the notes after the results.", "values": {"band_gap_eV": 4.38, "gap_type": "indirect", "valence_top_at": "near k = (0, 0.22, 0.49)", "conduction_bottom_at": "Γ", "least_direct_gap_eV": 4.43, "least_direct_gap_at": "Γ", "band_gap_with_spin_orbit_eV": 4.38}, "structure": {"cell": {"a": 5.693, "b": 5.955, "c": 7.877, "beta": 107.77}, "sites": [["Cs", "2e", 0.2063, 0.25, 0.4381], ["Cd", "2e", 0.2983, 0.25, 0.9652], ["As", "2e", 0.7503, 0.25, 0.8534], ["O", "2e", 0.9164, 0.25, 0.7087], ["O", "2e", 0.9547, 0.25, 0.0592], ["O", "4f", 0.4508, 0.5291, 0.1735]], "relaxed_in": "r²SCAN", "starting_structure": "a calculated one from the Alexandria database"}, "ground_state": {"method": "r²SCAN", "program": "dft", "energy_above_hull_meV_per_atom": 23, "band_gap_eV": 3.31, "magnetic_order": "none"}, "notes_on_the_results": {"notes": ["Spin–orbit coupling doesn't change the gap in r²SCAN on this structure, and so is taken not to change HSE06's.", "The remaining notes are on the crystal's structure and ground state.", "The crystal lies 23 meV per atom above another structure of this formula, one built by analogy with a form of KCdAsO₄, in space group R-3."]}, "run_times": {"this_property": ["HSE06 single point with band energies (14 atoms, 24 k-points, bands at 5 k-points): 38 s on 16 vCPUs (Intel Xeon).", "r²SCAN+SOC single point with band energies (14 atoms, 36 k-points, with a search for the band edges over many further k-points): 20 s on 16 vCPUs (Intel Xeon).", "Together these used 15 vCPU-minutes.", "Of these, the runs added for a study of the band edges with spin–orbit coupling (methods run: r²SCAN+SOC) used 5.3 vCPU-minutes.", "A calculation may also rest on runs that weren't added for it."]}}